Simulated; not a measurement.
{"formula": "Cu2AlSe2S", "space_group": "Cc", "property": "band gap", "method": {"name": "HSE06, without phonons or spin–orbit coupling", "program": "dft", "known_error": "In our tests HSE06 closed several narrow gaps, of up to 0.3 eV, and an optical one of 0.75 eV. A zero can also be false where the real crystal has a lower symmetry."}, "notes": ["The calculation keeps the crystal's symmetry, so it could miss a gap that needs orbitals or charges to order, or atoms to pair."], "structure": {"cell": {"a": 6.673, "b": 11.565, "c": 6.614, "beta": 108.83}, "sites": [["Cu", "4a", 0, 0.091, 0], ["Cu", "4a", 0.0324, 0.2493, 0.4837], ["Al", "4a", 0.0195, 0.4101, 0.0085], ["Se", "4a", 0.389, 0.0853, 0.1226], ["Se", "4a", 0.3967, 0.4146, 0.1218], ["S", "4a", 0.3915, 0.2482, 0.6235]], "relaxed_in": "r²SCAN", "starting_structure": "a calculated one from the Open Quantum Materials Database"}, "values": {"band_gap_eV": 0.0}, "ground_state": {"method": "r²SCAN", "program": "dft", "energy_above_hull_meV_per_atom": 18, "band_gap_eV": 0.0, "magnetic_order": "none"}, "run_times": {"this_property": ["HSE06 single point with band energies (12 atoms, 4×4×4 k-mesh, bands at 4 k-points): 57 s on 16 vCPUs (AMD EPYC).", "HSE06 single point (12 atoms, 4×4×4 k-mesh): 42 s on 16 vCPUs (AMD EPYC).", "Together these used 26 vCPU-minutes."]}}